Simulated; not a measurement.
{"formula": "Ga8Ge", "space_group": "Fmmm", "property": "orbital make-up of the electronic states", "method": {"name": "r²SCAN, with Löwdin's projections of the states", "program": "our DFT code", "known_error": "In our tests on 61 crystals, our DFT code and VASP agreed within 0.05 eV on a centre and 1 point on a share nine times in ten, but another choice of orbitals often changes a share by 10 to 60% of itself, and typically moves a centre by 0.1 eV, or by 0.3 for an early metal's d and 0.7 for a metal's p."}, "notes": ["Our DFT code projects the states on free atoms' orbitals, made orthogonal by Löwdin's method, and our own script averages over energy, so counts and shares are approximate.", "A shell's centre is the mean energy of the middle 80% of its filled states, over all its element's atoms, and its marks are the means around their 10% and 90% points. Its count includes its share of the bonds, so a formally empty shell has one too.", "Energies are from the Fermi level, and states are counted down to −17 eV. A shell may have gaps between its marks, so its centre is a mean and needn't be a level. Weight in a distant band can pull a mark far out, and the centre too.", "Densities of states are of both spins, and are converged to about 5%, except beside narrow peaks and in dips. Those at the Fermi level are averaged over about 0.1 eV, so beside a steep edge they take in its tail.", "The rest of the states lies in shells that aren't named, such as most elements' outer s, or in no orbital, as between the atoms."], "structure": {"cell": {"a": 2.788, "b": 15.005, "c": 15.614}, "sites": [["Ga", "8h", 0, 0.3342, 0], ["Ga", "8i", 0, 0, 0.1691], ["Ga", "16m", 0, 0.1666, 0.3289], ["Ge", "4a", 0, 0, 0]], "relaxed_in": "r²SCAN", "starting_structure": "a calculated one from the Alexandria database"}, "values": {"filled_shells": {"Ga 4s": {"electrons_per_atom": 1.2, "centre_eV": -5.49, "lower_mark_eV": -10.1, "upper_mark_eV": -1.3}, "Ga 4p": {"electrons_per_atom": 1.8, "centre_eV": -4.19, "lower_mark_eV": -9.5, "upper_mark_eV": -0.6}, "Ge 4s": {"electrons_per_atom": 1.5, "centre_eV": -7.78, "lower_mark_eV": -11.5, "upper_mark_eV": -2.4}, "Ge 4p": {"electrons_per_atom": 2.5, "centre_eV": -3.49, "lower_mark_eV": -8.6, "upper_mark_eV": -0.6}}, "states_at_the_fermi_level_per_eV_per_atom": 0.39, "mean_states_per_eV_per_atom_in_ranges_from_the_fermi_level": {"−1.5 to 0 eV": 0.39, "−0.3 to 0 eV": 0.4, "0 to 0.3 eV": 0.37, "0 to 1.5 eV": 0.35}, "shares_at_the_fermi_level_percent": {"Ga 4p": 64, "Ga 4s": 21, "Ge 4p": 11, "Ge 4s": 2, "the rest": 2}, "states_at_the_fermi_level_per_eV_per_atom_of_its_element": {"Ga 4s": 0.09, "Ga 4p": 0.28, "Ge 4s": 0.062, "Ge 4p": 0.4}}, "ground_state": {"method": "r²SCAN", "program": "our DFT code", "energy_above_hull_meV_per_atom": 136, "magnetic_order": "none"}, "notes_on_the_results": {"notes": ["Within 1.5 eV of the Fermi level the density of states, per eV and atom and averaged over about 0.1 eV, is highest (0.43) at −0.40 eV. Within 1.5 eV of the Fermi level it is lowest (0.31) at +0.85 eV.", "The remaining notes are on the crystal's structure and ground state.", "The crystal's relaxation began in space group C2/m with 9 atoms in the primitive cell, and ended within 0.03 Å of the higher symmetry of space group Fmmm."]}, "run_times": {"this_property": ["Our DFT code, r²SCAN single point with density of states (9 atoms, 845 k-points, 5,184-point k-mesh for the density of states): 81 s on 16 vCPUs (AMD EPYC)."]}}